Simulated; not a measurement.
{"formula": "SnB4O7", "space_group": "Pmn2_1", "property": "large polarons", "method": {"name": "r²SCAN, by Fröhlich's model and Feynman's solution of it, from the band masses, the Born charges and the vibrations at Γ", "program": "dft", "known_error": "In our tests on six simple semiconductors and halides, the electrons' coupling lay within 20% of the value that follows from measurements in five (listed by Devreese, arXiv:cond-mat/0004497) and was half of it in CuCl (whose measured phonon we took from memory), and holes, edges of d or f bands and compounds of Pb, Bi or Po weren't tested."}, "notes": ["Spin–orbit coupling is left out. Where the edge is made of the p, d or f levels of Sn, it can change a mass severalfold, and the other values change with the mass.", "Masses are in electron masses, at the polar phonons' energy from each band edge, and α is the Fröhlich coupling. The model leaves out short-range forces, which can trap a carrier whatever its α.", "Here k is in the reciprocal vectors of the cell that is given.", "The remaining notes are on the crystal's structure and ground state.", "The measured crystal that matches it was made under high pressure, and may be only metastable at normal pressure.", "The gap in r²SCAN is typically 20 to 30% too narrow, by our tests."], "values": {"electron_frohlich_coupling": 2.98, "electron_polaron_binding_meV": 182, "electron_polaron_mass_m_e": 1.2, "hole_frohlich_coupling": 4.66, "hole_polaron_binding_meV": 293, "hole_polaron_mass_m_e": 5.4, "mean_longitudinal_polar_phonon_meV": 59}, "structure": {"cell": {"a": 10.872, "b": 4.451, "c": 4.237}, "sites": [["Sn", "2a", 0, 0.1705, 0], ["B", "4b", 0.1227, 0.6721, 0.445], ["B", "4b", 0.2489, 0.8238, 0.9143], ["O", "2a", 0, 0.768, 0.3361], ["O", "4b", 0.1382, 0.7273, 0.7744], ["O", "4b", 0.143, 0.3591, 0.3645], ["O", "4b", 0.2189, 0.8713, 0.2684]], "relaxed_in": "r²SCAN", "starting_structure": "a measured one from the Crystallography Open Database"}, "ground_state": {"method": "r²SCAN", "program": "dft", "energy_above_hull_meV_per_atom": 0, "magnetic_order": "none"}, "notes_on_the_results": {"notes": ["ε∞ is 3.75 and ε₀ is 18.9, and 1/ε∞ − 1/ε₀, as a mean over directions, is 0.212. The longitudinal polar modes that screen most lie between 21 and 160 meV. One mean stands for them only roughly.", "Electrons, at Γ: the conductivity mass is 0.67, and α uses ⟨√m⟩² = 0.67. Summed over the polar modes, α is 2.98, and with a mean phonon of 59 meV the length √(ħ/2mω) is 9.9 Å. The polaron is bound by 182 meV, and its mass is 1.2.", "Holes, at the zone-boundary point k = (0, 0.5, 0): the conductivity mass is 1.6, and α uses ⟨√m⟩² = 1.6. Summed over the polar modes, α is 4.66, and with a mean phonon of 59 meV the length √(ħ/2mω) is 6.3 Å. The polaron is bound by 293 meV, and its mass is 5.4."]}, "run_times": {"this_property": ["r²SCAN DFPT Γ-point phonons, permittivity and Born charges with their ground state (24 atoms, 60 k-points, further k-points of its own for the field's response): 56 s on 16 vCPUs (AMD EPYC).", "r²SCAN single point with band energies, 2 runs (24 atoms, 60 k-points, bands at 56 k-points): 9 s each on 16 vCPUs (AMD EPYC).", "Together these used 20 vCPU-minutes."]}}